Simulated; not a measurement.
{"formula": "MnInZrSe3", "space_group": "Cmcm", "property": "electric field gradients and quadrupole couplings", "method": {"name": "r²SCAN", "program": "dft", "known_error": "In our tests on 74 crystals, none a known magnet or with a U, 83 quadrupole couplings lay typically 10% from the measured ones, but small ones can be far off, and in four salts with nearly degenerate d orbitals Fe's Mössbauer splittings were mostly 1.6 to 3 times too large."}, "notes": ["The gradients are for atoms at rest. Vzz is the tensor's principal value of largest size. A coupling is the size of eQVzz/h, for the isotope's tabulated quadrupole moment Q (Stone, IAEA, INDC(NDS)-0833, 2021). A site's number counts its element's sites in the structure's order.", "Spin–orbit coupling is left out, which can move the gradients at and beside In. In our tests it moved some heavy elements' by next to nothing, and Bi's in Bi₂Se₃ by over half.", "The gradients are those of the magnetic state, whose order, uneven filling of the orbitals or slight distortion can give a site a gradient or an asymmetry that the structure's symmetry forbids. Where it makes a site's atoms differ, the largest is given. An NQR line leaves out the hyperfine field of that order, which would split it.", "The remaining notes are on the crystal's structure and ground state.", "Without a U, r²SCAN can turn an insulating sulfide or selenide with moments into a metal, as r²SCAN did GaV₄S₈ in our tests, though most such metals had no gap in HSE06 either.", "r²SCAN can give a metal moments that are too large, or that the real one lacks, and can choose the wrong order."], "caution": "Some of these results are doubtful; see the notes after them.", "values": {"sites": {"Mn": {"Vzz_1e21_V_per_m2": -4.23, "asymmetry": 0.11, "isotope": "55Mn", "quadrupole_coupling_size_MHz": 33.8, "highest_NQR_line_MHz": 10.1}, "In": {"Vzz_1e21_V_per_m2": -2.05, "asymmetry": 0.88, "Vzz_axis": "along b", "isotope": "115In", "quadrupole_coupling_size_MHz": 38.3, "highest_NQR_line_MHz": 5.96}, "Zr": {"Vzz_1e21_V_per_m2": 1.42, "asymmetry": 0.16, "isotope": "91Zr", "quadrupole_coupling_size_MHz": 6.04, "highest_NQR_line_MHz": 1.8}, "Se1": {"Vzz_1e21_V_per_m2": 4.35, "asymmetry": 0.43}, "Se2": {"Vzz_1e21_V_per_m2": 3.37, "asymmetry": 0.28}}}, "structure": {"cell": {"a": 3.897, "b": 14.374, "c": 10.391}, "sites": [["Mn", "4c", 0, 0.4501, 0.25], ["In", "4c", 0, 0.7435, 0.25], ["Zr", "4a", 0, 0, 0], ["Se", "4c", 0, 0.0623, 0.25], ["Se", "8f", 0, 0.3683, 0.0413]], "relaxed_in": "r²SCAN", "starting_structure": "a calculated one from the Alexandria database"}, "ground_state": {"method": "r²SCAN", "program": "dft", "energy_above_hull_meV_per_atom": 77, "magnetic_order": "antiferromagnetic", "kind_of_order_is_decided_in_this_method": false}, "notes_on_the_results": {"notes": ["By Löwdin's projections, In's p orbital along the axis of Vzz holds 0.37 electrons, and the two across it 0.32 each on average. These counts move charge from anions to cations, so they compare only between sites with like neighbours, and to about 0.03 electron. In our tests an imbalance of under 0.2 electron followed the gradient poorly.", "At Mn, Zr, Se1 and Se2, a coarser mesh of k-points may change the gradient by up to a quarter, or by 0.04 × 10²¹ V/m² where it is small.", "Where the asymmetry is near 1, Vzz's sign and axis say little.", "The remaining notes are on the crystal's structure and ground state.", "The magnetic order is undecided, since the lowest states are too close to rank with confidence."]}, "run_times": {"this_property": ["r²SCAN single point with electric field gradients, 2 runs (24 atoms, spin-polarised): 71 s (168 k-points) and 2.3 min (360 k-points) on 16 vCPUs (AMD EPYC).", "r²SCAN single point (24 atoms, 160 k-points, spin-polarised): 98 s on 16 vCPUs (AMD EPYC).", "Together these used 82 vCPU-minutes."]}}